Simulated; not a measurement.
{"material": "amorphous SiO₂/largely crystalline HfO₂ with an oxide layer of 75% Sr and 25% Sn", "family": "dipole layers between amorphous silica and largely crystalline hafnia", "design": {"dopant": "Sr", "codopant": "Sn", "share": 25}, "added_cations_1e14_per_cm2": {"Sn": 1.81, "Sr": 5.44}, "method": "Learned potentials made this structure. NEP89 quenched the two films, and PET-MAD relaxed them, and then, with every mass set to 25 u, melted the middle of the stack at 5000 K, held it at 3200 K for 4.5 ps, cooled it to 1400 K in 9 ps and then to 100 K, and relaxed it. r²SCAN at 500 eV (PAW, Γ point, dipole correction) then relaxed it for up to 12 steps, towards 0.12 eV/Å. Atoms tagged 0 stayed where the potentials put them, and those tagged 2 moved as one body. The undoped stacks' and crystalline oxides' values were calculated beforehand in the DFT code, with the same PAW files. A threshold shift is the vacuum step of a blank, which is the same stack with a layer of HfO₂, less this stack's.", "check_against_measurements": "This method missed its check: for six elements, differences between mean shifts were 0.32 V off, where 0.25 was allowed and predicting no change gives 0.44. That supports a large change's direction, and not its size. The other quantities are unchecked. No measured shift was compared for Sn. Measured with Sr alone, in other stacks: the most negative of five caps of unknown dose (Kirsch et al., Applied Physics Letters, 2008), whose shifts were 0.25 to 0.6 V in size (Sivasubramani et al., VLSI Symposium 2007).", "limits": "There is no silicon channel, gate metal or fixed charge, and the layer was put at the interface by hand. The potentials have no explicit long-range electrostatics. PET-MAD's energies favour large dipoles more than r²SCAN's do, so it probably exaggerates differences between layers. The slab's free faces can set its gap. The melt's height is fixed by an assumed volume for each oxide, which the added thickness mostly repeats.", "note": "This is one small glass. Its step scatters from glass to glass by 0.6 to 1.2 V, depending on the layer, so only the mean of many is a prediction. A state's shares are as the DFT code divides it among the atoms, and another division would give other shares.", "zero_of_the_shifts": "The blank only adds HfO₂ to HfO₂, which should shift nothing, yet its vacuum step lies 0.26 ± 0.05 V from that of the stack with no layer, for an unknown cause. So the zero of these shifts is unsure by about that much, and those from the blank were mostly more negative than the measured ones.", "threshold_shift_of_all_cells_V": {"mean": -0.89, "standard_error": 0.088, "cells": 121, "mean_from_the_stack_with_no_layer": -0.623}, "r2SCAN": {"vacuum_step_hafnia_less_silica_eV": 0.056, "slab_gap_eV": 3.384, "highest_filled_state_shares": {"O": 0.94, "Si": 0.0, "Hf": 0.06, "Sn": 0.0, "Sr": 0.0}, "lowest_empty_state_shares": {"O": 0.62, "Si": 0.03, "Hf": 0.06, "Sn": 0.24, "Sr": 0.05}, "threshold_shift_V": -0.51, "largest_force_left_eV_per_angstrom": 0.101, "dopants": {"Sn": {"effective_coordination_number": 4.95, "oxygen_bond_angstrom": 2.017, "share_of_its_oxygens_on_Si": 0.11, "share_of_its_oxygens_on_Hf": 0.67}, "Sr": {"effective_coordination_number": 5.41, "oxygen_bond_angstrom": 2.558, "share_of_its_oxygens_on_Si": 0.46, "share_of_its_oxygens_on_Hf": 0.58}}, "Si_O_Si_bridges": 44, "oxygens_on_one_Si": 8, "O_O_bonds": 0}, "structure_from_the_learned_potentials": {"cell_angstrom": [10.5, 10.5, 30.0], "elements": "O O Si Si Si O O O Si O O Si O O Si O Si O Si Si O O O O O Si O Si O O O O Si O Si Si O O Si O O O O Si O O O O O O Si O O Si O O O O O O Si O Si O Si Si O O O Si Si O O O O O O O Hf O O Hf O Hf O Hf Hf O Hf O Hf Hf O O Hf O O O Hf O O O O O O Hf O O Hf O O Hf O O Hf O Hf O Hf O Hf Hf Hf O Hf O Hf O O O Hf O O O O O O O O O Hf O O Hf Sn O Sr O Sr O Sr Sr Sr Sr O O O O O O O Sn", "tags": "111000111001100110111010000111100000001000100111101011110011111010111000221111211121221112211211222122211221112111112111122122111212121122111112111111111111111111", "positions_angstrom": [[5.183, 9.764, 11.264], [9.62, 0.452, 11.051], [1.059, 6.56, 11.397], [5.177, 0.056, 7.2], [10.236, 8.836, 7.586], [8.065, 0.122, 8.899], [5.666, 2.776, 14.873], [1.996, 10.291, 10.913], [7.158, 2.766, 11.138], [1.141, 4.42, 7.98], [4.697, 5.555, 6.02], [0.605, 1.927, 14.305], [8.786, 2.884, 10.824], [2.021, 5.082, 5.615], [1.091, 3.98, 6.414], [2.196, 7.732, 11.467], [5.122, 9.339, 12.834], [6.965, 6.523, 7.163], [9.004, 9.933, 9.999], [4.973, 4.824, 9.902], [1.072, 6.149, 9.828], [5.476, 10.496, 8.763], [8.157, 6.703, 9.584], [4.266, 1.364, 6.801], [8.49, 2.088, 7.171], [3.159, 6.142, 6.145], [2.283, 10.496, 5.83], [5.232, 0.532, 10.262], [1.183, 5.454, 12.526], [1.039, 2.158, 10.469], [5.229, 6.083, 10.948], [9.384, 10.019, 6.79], [2.674, 8.983, 6.344], [4.204, 9.258, 6.921], [2.622, 1.268, 6.814], [8.585, 3.684, 6.827], [8.774, 4.814, 8.007], [2.877, 6.382, 7.733], [2.264, 1.132, 10.009], [6.706, 0.15, 6.594], [2.934, 7.616, 5.462], [1.292, 8.655, 7.175], [1.034, 9.136, 13.274], [8.154, 0.487, 7.321], [1.854, 2.555, 6.235], [8.173, 8.887, 10.915], [3.336, 4.757, 9.685], [5.848, 10.222, 13.935], [4.25, 3.539, 12.772], [9.471, 7.399, 7.393], [5.648, 3.59, 13.467], [7.084, 4.106, 6.236], [7.634, 6.533, 12.116], [10.11, 1.966, 11.264], [7.048, 2.941, 12.761], [5.516, 7.762, 12.973], [10.009, 3.853, 5.98], [5.543, 4.683, 8.383], [3.481, 9.436, 13.097], [10.01, 7.108, 11.581], [8.523, 7.319, 11.008], [6.033, 5.235, 13.537], [2.154, 9.221, 12.112], [2.164, 1.002, 8.373], [6.006, 6.361, 12.356], [2.068, 5.464, 8.796], [10.28, 2.129, 12.857], [3.852, 1.435, 10.303], [6.559, 1.332, 10.738], [8.352, 6.4, 8.026], [6.032, 5.204, 6.91], [10.206, 9.215, 9.167], [9.28, 3.363, 22.894], [1.774, 10.224, 22.275], [9.699, 1.772, 20.814], [1.231, 4.856, 17.03], [7.539, 1.156, 17.243], [1.881, 7.255, 18.438], [3.217, 8.624, 22.724], [0.001, 8.614, 20.479], [7.531, 4.396, 20.941], [0.347, 10.349, 17.109], [9.859, 8.708, 24.538], [5.802, 3.635, 21.758], [1.805, 1.629, 24.2], [2.986, 1.588, 22.537], [8.625, 1.788, 18.892], [4.882, 5.688, 21.575], [6.39, 3.221, 16.782], [4.034, 3.406, 22.69], [8.592, 1.445, 22.689], [0.524, 0.071, 20.538], [2.781, 8.224, 20.753], [6.716, 4.78, 23.434], [5.851, 0.201, 21.578], [7.554, 3.531, 18.458], [9.671, 7.058, 22.653], [7.118, 7.771, 24.465], [5.842, 6.644, 23.513], [4.738, 1.831, 21.057], [9.785, 10.199, 22.399], [1.41, 3.58, 22.4], [1.886, 8.676, 24.354], [7.024, 0.971, 19.898], [5.04, 1.817, 17.413], [0.531, 6.95, 24.114], [1.628, 6.84, 22.415], [1.85, 1.757, 20.714], [8.683, 8.493, 19.109], [2.149, 4.992, 20.399], [1.798, 5.055, 24.423], [5.987, 0.166, 18.233], [1.67, 10.192, 18.776], [9.07, 5.484, 17.039], [9.977, 3.661, 16.717], [1.934, 9.616, 16.108], [8.625, 5.268, 22.655], [9.924, 6.688, 19.065], [0.748, 3.494, 20.514], [5.419, 4.891, 16.946], [1.026, 6.921, 20.397], [2.928, 5.2, 22.714], [0.417, 3.412, 24.094], [5.008, 9.612, 19.922], [8.288, 8.567, 23.06], [9.801, 1.447, 24.382], [3.303, 8.811, 18.779], [10.017, 5.155, 21.007], [6.759, 2.117, 22.528], [7.284, 10.361, 23.058], [5.897, 7.538, 20.462], [9.821, 5.238, 24.435], [0.32, 3.475, 14.877], [5.302, 8.416, 22.276], [7.298, 6.858, 22.058], [4.484, 9.55, 17.308], [3.847, 6.791, 23.775], [4.213, 0.048, 22.962], [7.161, 9.041, 17.899], [7.531, 8.942, 20.763], [8.531, 5.117, 19.328], [10.271, 1.777, 17.49], [10.01, 3.658, 18.921], [0.593, 10.297, 23.988], [0.26, 6.66, 17.146], [4.614, 7.188, 18.882], [3.954, 0.738, 15.371], [2.181, 1.849, 14.263], [5.751, 7.301, 16.643], [9.541, 10.408, 18.988], [3.395, 5.138, 18.222], [9.478, 5.311, 13.731], [2.616, 4.536, 14.243], [7.858, 1.154, 14.579], [7.343, 6.749, 19.228], [0.379, 6.894, 15.133], [6.111, 3.815, 10.535], [8.232, 3.336, 15.698], [10.311, 0.769, 15.134], [9.928, 8.562, 17.234], [3.362, 6.921, 15.243], [1.919, 8.137, 14.793]]}, "structure_after_r2SCAN": {"cell_angstrom": [10.5, 10.5, 30.0], "elements": "O O Si Si Si O O O Si O O Si O O Si O Si O Si Si O O O O O Si O Si O O O O Si O Si Si O O Si O O O O Si O O O O O O Si O O Si O O O O O O Si O Si O Si Si O O O Si Si O O O O O O O Hf O O Hf O Hf O Hf Hf O Hf O Hf Hf O O Hf O O O Hf O O O O O O Hf O O Hf O O Hf O O Hf O Hf O Hf O Hf Hf Hf O Hf O Hf O O O Hf O O O O O O O O O Hf O O Hf Sn O Sr O Sr O Sr Sr Sr Sr O O O O O O O Sn", "tags": "111000111001100110111010000111100000001000100111101011110011111010111000221111211121221112211211222122211221112111112111122122111212121122111112111111111111111111", "positions_angstrom": [[5.184, 9.893, 11.278], [9.654, 0.572, 10.992], [0.962, 6.629, 11.404], [5.177, 0.056, 7.2], [10.236, 8.836, 7.586], [8.065, 0.122, 8.899], [4.993, 3.006, 14.591], [1.907, 10.381, 10.859], [7.13, 2.872, 11.118], [1.141, 4.42, 7.98], [4.697, 5.555, 6.02], [0.171, 2.34, 14.384], [8.744, 2.988, 10.812], [2.021, 5.082, 5.615], [1.091, 3.98, 6.414], [1.992, 7.874, 11.574], [4.948, 9.488, 12.833], [6.965, 6.523, 7.163], [9.043, 10.003, 9.996], [4.932, 4.864, 9.903], [1.111, 6.192, 9.846], [5.476, 10.496, 8.763], [8.082, 6.772, 9.553], [4.266, 1.364, 6.801], [8.49, 2.088, 7.171], [3.159, 6.142, 6.145], [2.283, 10.496, 5.83], [5.207, 0.614, 10.229], [1.051, 5.573, 12.579], [1.028, 2.279, 10.415], [5.1, 6.246, 10.808], [9.384, 10.019, 6.79], [2.674, 8.983, 6.344], [4.204, 9.258, 6.921], [2.622, 1.268, 6.814], [8.585, 3.684, 6.827], [8.774, 4.814, 8.007], [2.877, 6.382, 7.733], [2.231, 1.218, 9.993], [6.706, 0.15, 6.594], [2.934, 7.616, 5.462], [1.292, 8.655, 7.175], [0.827, 9.521, 13.25], [8.154, 0.487, 7.321], [1.854, 2.555, 6.235], [8.172, 9.006, 10.923], [3.311, 4.719, 9.629], [5.625, 10.344, 13.98], [4.1, 3.765, 12.263], [9.471, 7.399, 7.393], [5.374, 3.73, 13.185], [7.084, 4.106, 6.236], [7.432, 6.736, 12.064], [10.098, 2.1, 11.227], [6.838, 2.993, 12.736], [5.239, 7.879, 12.936], [10.009, 3.853, 5.98], [5.543, 4.683, 8.383], [3.321, 9.693, 13.029], [9.879, 7.113, 11.516], [8.403, 7.425, 10.966], [5.766, 5.357, 13.373], [1.984, 9.391, 12.13], [2.164, 1.002, 8.373], [5.8, 6.532, 12.25], [2.068, 5.464, 8.796], [10.258, 2.342, 12.785], [3.824, 1.498, 10.271], [6.511, 1.486, 10.613], [8.352, 6.4, 8.026], [6.032, 5.204, 6.91], [10.206, 9.215, 9.167], [8.151, 3.968, 22.758], [0.645, 10.829, 22.139], [8.588, 2.372, 20.697], [0.13, 5.445, 16.956], [6.521, 1.674, 17.141], [0.796, 7.8, 18.299], [2.088, 9.229, 22.588], [-1.082, 9.203, 20.369], [6.382, 4.99, 20.782], [-0.547, 10.846, 17.121], [8.73, 9.313, 24.403], [4.682, 4.231, 21.642], [0.676, 2.234, 24.064], [1.857, 2.192, 22.401], [7.546, 2.35, 18.779], [3.761, 6.31, 21.433], [5.426, 3.66, 16.57], [2.905, 4.011, 22.554], [7.462, 2.05, 22.554], [-0.586, 0.678, 20.461], [1.71, 8.8, 20.586], [5.586, 5.385, 23.299], [4.722, 0.799, 21.451], [6.421, 4.096, 18.299], [8.542, 7.663, 22.517], [5.988, 8.376, 24.329], [4.713, 7.249, 23.378], [3.615, 2.42, 20.914], [8.656, 10.804, 22.263], [0.28, 4.185, 22.265], [0.757, 9.28, 24.218], [5.952, 1.553, 19.793], [4.061, 2.266, 17.16], [-0.598, 7.555, 23.978], [0.499, 7.444, 22.279], [0.718, 2.369, 20.596], [7.624, 9.067, 19.051], [1.032, 5.595, 20.243], [0.668, 5.66, 24.287], [4.954, 0.679, 18.124], [0.674, 10.792, 18.764], [7.989, 6.039, 16.912], [9.0, 4.181, 16.626], [1.112, 9.792, 16.406], [7.495, 5.872, 22.519], [8.83, 7.265, 18.953], [-0.364, 4.112, 20.385], [4.265, 5.237, 16.504], [-0.017, 7.536, 20.251], [1.799, 5.805, 22.579], [-0.712, 4.017, 23.959], [3.924, 10.179, 19.754], [7.158, 9.172, 22.924], [8.672, 2.052, 24.246], [2.236, 9.349, 18.506], [8.864, 5.712, 20.858], [5.623, 2.716, 22.412], [6.155, 10.966, 22.922], [4.756, 8.103, 20.348], [8.692, 5.843, 24.299], [-0.528, 3.739, 14.878], [4.172, 9.02, 22.141], [6.164, 7.458, 21.923], [3.592, 10.004, 17.119], [2.718, 7.396, 23.639], [3.083, 0.653, 22.826], [6.182, 9.61, 17.784], [6.438, 9.516, 20.644], [7.416, 5.683, 19.179], [9.169, 2.252, 17.27], [8.886, 4.155, 18.774], [-0.536, 10.902, 23.852], [-0.859, 7.234, 17.037], [3.534, 7.722, 18.716], [3.436, 0.985, 15.106], [1.743, 2.493, 14.562], [4.918, 7.746, 16.626], [8.506, 10.985, 18.879], [2.324, 5.717, 17.992], [9.237, 5.617, 13.57], [2.702, 4.815, 14.205], [7.364, 1.443, 14.807], [6.229, 7.314, 19.094], [-0.493, 7.452, 15.034], [6.221, 4.045, 10.536], [7.312, 3.811, 15.61], [9.933, 1.068, 15.095], [8.892, 9.148, 17.101], [2.657, 7.294, 15.282], [1.19, 8.488, 14.922]]}, "run_times": ["melt and quench of 2 cells with the learned potential PET-MAD, 64 runs (162 atoms): 2,131 to 4,715 s each on 4 vCPUs (AMD EPYC, Intel Xeon).", "r²SCAN relaxation, 127 runs (162 atoms): 116 to 2,075 s each on 16 vCPUs (AMD EPYC, Intel Xeon).", "HSE06 single point, 3 runs (162 atoms): 518 to 958 s each on 16 vCPUs (AMD EPYC)."]}